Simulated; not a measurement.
{"formula": "Sc4Mg2Zr", "space_group": "Cmmm", "property": "altermagnetism and spin splitting", "method": {"name": "r²SCAN", "program": "dft", "known_error": "Its classing of a given order agreed with a second analysis for all 137 antiferromagnets in our tests, so it is as sure as the calculated order and structure."}, "caution": "The crystal's structure or ground state is in some doubt; see the notes after the results.", "structure": {"cell": {"a": 3.248, "b": 32.882, "c": 3.215}, "sites": [["Sc", "4i", 0, 0.0688, 0], ["Sc", "4j", 0, 0.3598, 0.5], ["Mg", "4i", 0, 0.2098, 0], ["Zr", "2c", 0.5, 0, 0.5]], "relaxed_in": "r²SCAN", "starting_structure": "a calculated one from the Alexandria database"}, "values": {"is_altermagnet": false, "largest_spin_moment_within_a_sphere_μB": 0.48}, "ground_state": {"method": "r²SCAN", "program": "dft", "energy_above_hull_meV_per_atom": 103, "magnetic_order": "antiferromagnetic"}, "notes_on_the_results": {"notes": ["In the calculated order, spins are parallel out to 7.25 Å, and opposed in all of the Sc2–Sc2 pairs at 7.40 Å and in all at 8.07 Å. That leaves out the Sc atoms with smaller moments. An element's sites are numbered as they come in the structure. The real crystal's pattern can be another.", "It isn't an altermagnet, since an inversion takes one spin's atoms to the other's, which makes the two spins' bands the same at every k-point. None of the orders that were searched is one.", "The remaining notes are on the crystal's structure and ground state.", "DFT often gives a metal weak moments that the real one lacks, so this one's may not be real.", "Against the structure on which the magnetic orders were first compared, the lowest one's relaxation strains the crystal by up to 3.4%."]}}